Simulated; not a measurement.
{"formula": "CrMn2Si6", "space_group": "C222", "property": "effective masses", "method": {"name": "r²SCAN without spin–orbit coupling or phonons, as the bare bands' conductivity masses, averaged over each edge's carriers at 300 K", "program": "The DFT code and BoltzTraP2 26.3.1", "known_error": "We have no test on magnets, whose masses depend strongly on the functional."}, "notes": ["A carrier's mass is the harmonic mean over directions.", "The distance to the next band is the least at one k-point, among the states within 0.1 eV of the edge.", "The moments are held in their order, which a real crystal may have lost at 300 K. Another order, even of nearly the same energy, can halve or double a heavy mass.", "The remaining notes are on the crystal's structure and ground state.", "r²SCAN puts the magnetic metals Cr, Fe and Co too low in energy beside many of their compounds, so one that has been made can seem unstable, most of all where that element is among its competing phases.", "r²SCAN can choose the wrong magnetic order, or give one to a crystal that really has none."], "caution": "Some of these results are doubtful; see the notes after them.", "structure": {"cell": {"a": 4.373, "b": 7.481, "c": 6.381}, "sites": [["Cr", "2a", 0, 0, 0], ["Mn", "4k", 0.25, 0.25, 0.6753], ["Si", "4g", 0, 0.3338, 0], ["Si", "8l", 0.25, 0.0843, 0.3346]], "relaxed_in": "r²SCAN", "starting_structure": "a calculated one from the Alexandria database"}, "values": {"electron_mass_mₑ": 2.0, "electron_masses_by_direction_mₑ": {"along c": 1.5, "along b": 2.2, "along a": 3.1}, "electron_density_of_states_mass_mₑ": 5.2, "effective_density_of_conduction_states_at_300_K_per_cm3": 2.9e+20, "distance_to_the_next_conduction_band_of_its_spin_eV": 0.15, "hole_mass_mₑ": 2.1, "hole_masses_by_direction_mₑ": {"along b": 1.2, "along a": 2.0, "along c": 8.8}, "hole_density_of_states_mass_mₑ": 6.9, "effective_density_of_valence_states_at_300_K_per_cm3": 4.5e+20, "distance_to_the_next_valence_band_of_its_spin_eV": 0.48}, "ground_state": {"method": "r²SCAN", "program": "dft", "energy_above_hull_meV_per_atom": 82, "magnetic_order": "antiferromagnetic"}, "notes_on_the_results": {"notes": ["The gap of these bands, 0.19 eV, is well under HSE06's, 0.32, but HSE06 can overstate the gaps of such compounds, so either may be the nearer.", "The real crystal may be a metal, without these band edges.", "The magnetic cell is twice as large as the crystal's primitive cell. That folds the bands, so the next band can be the same one, brought from another wavevector.", "The remaining notes are on the crystal's structure and ground state.", "Calculated moments can open a gap as narrow as this crystal's in one that is really a metal, as r²SCAN's do in TaSe₂, though a real gap may also be wider."]}, "run_times": {"this_property": ["r²SCAN single point with band energies, 7 runs (18 atoms, 192 k-points, spin-polarised): from 18 s (bands at 2 k-points) to 1.7 min (bands at 320 k-points) on 16 vCPUs, summing to 5.5 min.", "BoltzTraP2, band interpolation and Boltzmann transport (18 atoms, 8 bands, 564 irreducible k-points): 29 s on 4 vCPUs (AMD EPYC).", "Together these used 90 vCPU-minutes."]}}